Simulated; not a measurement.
{"formula": "Sr3ZnPtO6", "space_group": "R-3c", "property": "point defect", "of": {"defect": "Co on Zn's site"}, "method": {"name": "HSE06 supercell at one k-point, with the atoms held where r²SCAN left them after a search in PBEsol, and corrected for its size", "program": "VASP 6.6.1, with our DFT code for the band gap and the permittivities, and pydefect 0.10.1 for the correction", "known_error": "Twelve levels of V to Ni in five semiconductors, none an oxide or halide, lay 0.2 eV too near the valence band on average and up to 0.75."}, "notes": ["Charges from +3 to −1 were calculated, in a supercell of 66 atoms whose images lie 9.6 Å apart. There, at one mean-value k-point, away from Γ, VASP relaxed 28 defect structures with PBEsol, and then, with r²SCAN, the best at each charge that the defect held. A relaxation stops, often at its first step in the second functional, once it is predicted to gain under 4 meV more in the first or 8 meV in the second, and that gain is counted. One that runs out of steps may have up to 50 meV left. The size correction (after Kumagai and Oba) uses a static permittivity of 12.9 to 13.5 by axis.", "Where Co has a partly filled d or f shell, its levels are less sure, since its structures and spins come from semilocal functionals, and a hybrid too can misplace such a shell.", "Only the nearest neighbours are listed, so longer bonds may be left out.", "The remaining notes are on the crystal's structure and ground state.", "In our tests on compounds of Rh, Ir, Pd, Pt or Au with oxygen or a halogen, the gap in r²SCAN was typically 30 to 50% narrower than HSE06's, which may itself be too wide."], "caution": "Some of these results are doubtful; see the notes after them.", "structure": {"cell": {"a": 9.602, "c": 11.245}, "sites": [["Sr", "18e", 0.3644, 0, 0.25], ["Zn", "6a", 0, 0, 0.25], ["Pt", "6b", 0, 0, 0], ["O", "36f", 0.0202, 0.1727, 0.3861]], "relaxed_in": "r²SCAN", "starting_structure": "a measured one from the Crystallography Open Database"}, "values": {"host_band_gap_eV": 4.39, "stable_charges": [1, 0, -1], "transition_levels": [{"charges": "+1/0", "above_valence_band_eV": 0.46, "below_conduction_band_eV": 3.93}, {"charges": "0/-1", "above_valence_band_eV": 3.77, "below_conduction_band_eV": 0.62}]}, "ground_state": {"method": "r²SCAN", "program": "our DFT code", "energy_above_hull_meV_per_atom": 0, "magnetic_order": "none"}, "notes_on_the_results": {"notes": ["VASP then ran HSE06 on five of the defect's structures and on the perfect cell, with the atoms held. Those are the states that were stable in r²SCAN or might become so, with any other spin that lay lowest in PBEsol but that neither of the two could hold, and the hybrid hasn't tested any other charge. The valence-band top is the perfect cell's highest level, moved by r²SCAN's step from its k-point to the true top, and the gap of 4.4 eV is HSE06's by our DFT code. These values leave out spin–orbit coupling, which narrows the ground state's gap by 0.07 eV.", "As the Fermi level rises through the gap, the defect's charge goes from +1 to 0, then −1. (+1/0) lies 0.46 eV above the valence-band top and 3.93 eV below the conduction-band bottom. (0/−1) lies 3.77 eV above the valence-band top and 0.62 eV below the conduction-band bottom.", "Counting from the valence-band top, the study from r²SCAN's energies, in the same gap, has (+2/+1) at 0.17 eV; (+1/0) at 0.97 eV; (0/−1) at 3.44 eV.", "At a charge of +1, with four unpaired electrons and 78% of the atoms' spin on one Co, it has 6 O at 2.09 Å, where Zn had 6 O at 2.19 Å. At a charge of 0, with three unpaired electrons and 91% of the atoms' spin on one Co, it has 6 O at 2.10 to 2.24 Å, where Zn had 6 O at 2.19 Å. At a charge of −1, with two unpaired electrons and 93% of the atoms' spin on one Co, it has 4 O at 1.98 to 2.24 Å, where Zn had 6 O at 2.19 Å (of which 2 O are now 2.85 Å away), and lies 0.6 Å off the site.", "In HSE06 some of the charge is in a band at a charge of +3, so that state is left out.", "In r²SCAN another spin lay about as low at a charge of +1 and −1. The hybrid may not have been run with that spin, so such a charge may be more stable than it seems here.", "In the study in r²SCAN, the last electron at a charge of −1 is bound hardly more deeply, if at all, than one that traps itself in the perfect crystal, which gains 1.25 eV with its self-interaction avoided. So it may belong or pass to the host, and that charge may not be stable. In such a compound of Pt, HSE06's gap may be too wide as well as too narrow, and the levels' depths err with it."]}, "run_times": {"this_property": ["Our DFT code, r²SCAN single point (22 atoms, 32 k-points): 11 s on 4 vCPUs (Intel Xeon).", "Our DFT code, HSE06 single point with band energies (22 atoms, 3×3×3 k-mesh, bands at 2 k-points): 35 s on 16 vCPUs (AMD EPYC).", "Our DFT code, r²SCAN single point with band energies (22 atoms, 80 k-points, bands at 4 k-points): 19 s on 4 vCPUs (Intel Xeon).", "Our DFT code, r²SCAN DFPT Γ-point phonons, permittivity and Born charges with their ground state (22 atoms, 32 k-points, further k-points of its own for the field's response): 57 s on 16 vCPUs (Intel Xeon).", "pydefect, finite-size charge corrections, 36 runs: 1 to 3 s each on 4 vCPUs (AMD EPYC), summing to 88 s.", "Its runs, timed or not, include those on the perfect crystal, and the semilocal search for the defect's structures."]}}